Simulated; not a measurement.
{"formula": "YMgTl", "space_group": "P-62m", "property": "relaxed structure and formation energy", "method": {"name": "r²SCAN", "program": "our DFT code", "known_error": "On alloys and other crystals with few anions or none in our tests, it missed measured formation enthalpies by 0.05 eV per atom and volumes by 1.5% on average. Its competing phases and elements may have used one too. Put on one zero, their energies agreed within 0.13 meV per atom in nine of ten, but about one magnetic run in fifty ended in another state."}, "notes": ["A learned potential took the relaxation's first steps, and DFT finished it. No distortion of lower symmetry was looked for, except any that an order of spins or orbitals brings, so the crystal may be unstable against one.", "The values with spin–orbit coupling rest on a further run, with no atom moved. All the others leave it out. In our tests on six compounds, our DFT code and VASP differed by 0.01 eV per atom on average in the coupling's effect on the formation energy.", "The hull is built from a list of measured and predicted phases of these elements, in the same method. Most of those were relaxed by a learned potential and then loosely by DFT, which in a few left the potential's cell as it was.", "In our tests the cohesive energies of 22 transition metals missed by 0.4 eV per atom on average, and a compound carries its elements' errors in proportion.", "Without spin–orbit coupling, which lowers free atoms of Tl, Pb, Bi and Po, the cohesive energy is too high.", "The states at the Fermi level are averaged over about 0.1 eV.", "A label such as Tl1 counts that element's sites, in the structure's order.", "Our list of phases has no other structure of this formula, so none was compared."], "values": {"formation_energy_eV_per_atom": -0.452, "energy_above_hull_meV_per_atom": 0, "cohesive_energy_eV_per_atom": 3.09, "band_gap_eV": 0.0, "states_at_fermi_level_per_eV_per_atom": 0.1, "unenhanced_sommerfeld_coefficient_mJ_per_K2_per_mol_of_atoms": 0.24, "density_g_per_cm3": 6.94, "volume_Å3_per_atom": 25.32, "magnetic_order": "none", "formation_energy_with_spin_orbit_eV_per_atom": -0.5, "band_gap_with_spin_orbit_eV": 0.0, "states_at_fermi_level_with_spin_orbit_per_eV_per_atom": 0.11, "dimensions_of_bonding": 3, "is_polar": false, "nearest_neighbours_Å": {"Mg–Tl": 2.91, "Y–Tl": 3.22}, "neighbours": {"Y": "5 Tl (4 at 3.22 and 1 at 3.23 Å), 6 Mg (2 at 3.39 and 4 at 3.64 Å) and 4 Y at 3.88 Å", "Mg": "4 Tl (2 at 2.91 and 2 at 2.95 Å), 2 Mg at 3.17 Å and 6 Y (2 at 3.39 and 4 at 3.64 Å)", "Tl1": "6 Mg at 2.95 Å and 3 Y at 3.23 Å", "Tl2": "3 Mg at 2.91 Å and 6 Y at 3.22 Å"}, "lowest_mixture_of_other_formulas": [{"formula": "YTl", "space_group": "Cmcm", "share_of_atoms": 0.667, "formation_energy_eV_per_atom": -0.491, "structure_is_by_analogy": true}, {"formula": "Mg", "share_of_atoms": 0.333}], "energy_above_that_mixture_meV_per_atom": -125}, "measured": ["Measured at an unlisted temperature: a = 7.505 Å and c = 4.598 Å (Zeitschrift für Naturforschung B 60, 265, 2005; COD 7222790). The relaxed volume is 1.6% larger. In the measured cell, the relaxed fractional coordinates put every atom within 0.02 Å of its measured place.", "Measured: volume 24.92 Å³/atom (diffraction)."], "structure": {"cell": {"a": 7.539, "c": 4.63}, "sites": [["Y", "3f", 0.429, 0, 0], ["Mg", "3g", 0.7571, 0, 0.5], ["Tl", "1a", 0, 0, 0], ["Tl", "2d", "1/3", "2/3", 0.5]], "relaxed_in": "r²SCAN", "before_relaxation": {"source": "a measured one from the Crystallography Open Database", "space_group": "P-62m", "cell": {"a": 7.505, "c": 4.598}, "sites": [["Y", "3f", 0.4288, 0, 0], ["Mg", "3g", 0.7557, 0, 0.5], ["Tl", "1a", 0, 0, 0], ["Tl", "2d", "1/3", "2/3", 0.5]]}}, "notes_on_the_results": {"notes": ["The formation energy is relative to hcp Y (ferromagnetic in r²SCAN, unlike the real metal; the moments lower it by about 40 meV per atom), hcp Mg and hcp Tl.", "The YTl in the mixture lies 30 meV per atom below a measured form, which is in space group Pm-3m (COD 1527195).", "The relaxed crystal is itself among the listed phases, one from the Materials Project, and the Materials Project or the COD lists a sample in its space group.", "No lower state came from starting with parallel spins.", "It has no gap, as the valence and conduction bands overlap, by at least 0.50 eV.", "With spin–orbit coupling it has no gap, as the valence and conduction bands overlap by at least 0.48 eV. Without it there is none, as they overlap by at least 0.50 eV. The two overlaps come from different k-points, so a change in them needn't all be the coupling's."]}, "run_times": {"relaxation_and_ground_state": ["Our DFT code, r²SCAN single point, 5 runs (9 atoms): from 11 s (200 k-points, light settings) to 20 s (200 k-points, spin-polarised, light settings) on 4 vCPUs (AMD EPYC), summing to 91 s.", "Our DFT code, r²SCAN relaxation (9 atoms, 200 k-points, 4 steps): 23 s on 4 vCPUs (AMD EPYC).", "Our DFT code, r²SCAN single point with band energies, 2 runs (9 atoms, 243 k-points): 10 s (bands at 108 k-points) and 17 s (bands at 297 k-points) on 16 vCPUs (AMD EPYC).", "Our DFT code, r²SCAN single point with band energies, 2 runs (9 atoms, 243 k-points): 16 s (bands at 14 k-points) and 17 s (bands at 27 k-points) on 4 vCPUs (AMD EPYC).", "Our DFT code, r²SCAN single point with density of states (9 atoms, 112 k-points, 896-point k-mesh for the density of states): 20 s on 4 vCPUs (AMD EPYC).", "Our DFT code, r²SCAN+SOC single point with density of states (9 atoms, 112 k-points, 896-point k-mesh for the density of states): 25 s on 16 vCPUs (AMD EPYC).", "Our DFT code, r²SCAN+SOC single point with band energies (9 atoms, 112 k-points, bands at 10 k-points): 13 s on 16 vCPUs (AMD EPYC).", "Together these used 28 vCPU-minutes."]}}